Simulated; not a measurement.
{"material": "amorphous SiO₂/largely crystalline HfO₂ with an oxide layer of 50% Al and 50% Sc", "family": "dipole layers between amorphous silica and largely crystalline hafnia", "design": {"dopant": "Sc", "codopant": "Al", "share": 50}, "added_cations_1e14_per_cm2": {"Al": 3.63, "Sc": 3.63}, "method": "Learned potentials made this structure. NEP89 quenched the two films, and PET-MAD relaxed them, and then, with every mass set to 25 u, melted the middle of the stack at 5000 K, held it at 3200 K for 4.5 ps, cooled it to 1400 K in 9 ps and then to 100 K, and relaxed it. r²SCAN at 500 eV (PAW, Γ point, dipole correction) then relaxed it for up to 12 steps, towards 0.12 eV/Å. Atoms tagged 0 stayed where the potentials put them, and those tagged 2 moved as one body. The undoped stacks' and crystalline oxides' values were calculated beforehand in the DFT code, with the same PAW files. A threshold shift is the vacuum step of a blank, which is the same stack with a layer of HfO₂, less this stack's.", "check_against_measurements": "This method missed its check: for six elements, differences between mean shifts were 0.32 V off, where 0.25 was allowed and predicting no change gives 0.44. That supports a large change's direction, and not its size. The other quantities are unchecked. Measured with Al alone, in other stacks: +40 mV for each 10¹⁴/cm² (Suarez-Segovia et al., IEEE Electron Device Letters), and +0.12 V for 0.56 nm of its oxide (Zheng et al., IEEE Transactions on Electron Devices, 2022). Measured with Sc alone, in other stacks: −0.05 V for a whole film of its oxide, with fixed charge taken out (Adachi et al., ECS Transactions 11(4), 157, 2007).", "limits": "There is no silicon channel, gate metal or fixed charge, and the layer was put at the interface by hand. The potentials have no explicit long-range electrostatics. PET-MAD's energies favour large dipoles more than r²SCAN's do, so it probably exaggerates differences between layers. The slab's free faces can set its gap. The melt's height is fixed by an assumed volume for each oxide, which the added thickness mostly repeats.", "note": "This is one small glass. Its step scatters from glass to glass by 0.6 to 1.2 V, depending on the layer, so only the mean of many is a prediction. A state's shares are as the DFT code divides it among the atoms, and another division would give other shares.", "zero_of_the_shifts": "The blank only adds HfO₂ to HfO₂, which should shift nothing, yet its vacuum step lies 0.26 ± 0.05 V from that of the stack with no layer, for an unknown cause. So the zero of these shifts is unsure by about that much, and those from the blank were mostly more negative than the measured ones. This layer's mean shift is negative from the blank and positive from the stack with no layer, so the calculation doesn't show which way it moves a threshold.", "threshold_shift_of_all_cells_V": {"mean": -0.108, "standard_error": 0.071, "cells": 127, "mean_from_the_stack_with_no_layer": 0.156}, "r2SCAN": {"vacuum_step_hafnia_less_silica_eV": -1.07, "slab_gap_eV": 4.316, "highest_filled_state_shares": {"O": 0.95, "Si": 0.0, "Hf": 0.05, "Al": 0.0, "Sc": 0.0}, "lowest_empty_state_shares": {"O": 0.39, "Si": 0.0, "Hf": 0.55, "Al": 0.0, "Sc": 0.06}, "threshold_shift_V": -0.423, "largest_force_left_eV_per_angstrom": 0.055, "dopants": {"Al": {"effective_coordination_number": 3.95, "oxygen_bond_angstrom": 1.748, "share_of_its_oxygens_on_Si": 0.23, "share_of_its_oxygens_on_Hf": 0.69}, "Sc": {"effective_coordination_number": 4.48, "oxygen_bond_angstrom": 2.037, "share_of_its_oxygens_on_Si": 0.06, "share_of_its_oxygens_on_Hf": 0.81}}, "Si_O_Si_bridges": 45, "oxygens_on_one_Si": 6, "O_O_bonds": 0}, "HSE06_on_that_structure": {"vacuum_step_hafnia_less_silica_eV": -1.132, "slab_gap_eV": 5.4}, "structure_from_the_learned_potentials": {"cell_angstrom": [10.5, 10.5, 29.0], "elements": "O Si Si O O Si Si O O Si O O Si O O O O O Si O O O O O O O O O Si O O Si O O O Si Si O O O Si O O O Si O O Si O O Si Si Si O Si O O O O Si O O Si Si Si O Si Si O O O O Hf Hf O Hf Hf O O O Hf Hf O O O O O O O O O O Hf O O O Hf Hf Hf O O O O O O Hf O Hf O O O O O O O O O Hf Hf Hf O O O Hf O O O Hf O O Hf Hf Hf O O Hf O O Hf O O Hf O Hf O Al Sc O O Sc Al Sc Al O O O Sc O O O O O O Al", "tags": "10001011111010010011000010101010111011110000100001011100011010100010011012111211221212221212222112122111222112121122222121111112121121222211112211111111111111111111", "positions_angstrom": [[10.198, 0.095, 10.176], [2.773, 7.508, 6.298], [5.548, 6.995, 7.102], [3.584, 1.217, 8.043], [2.898, 0.885, 10.598], [3.217, 6.475, 8.808], [10.216, 5.013, 10.808], [2.608, 2.552, 12.736], [4.935, 10.021, 9.791], [6.167, 7.332, 12.574], [7.657, 2.581, 9.459], [2.497, 7.604, 7.898], [2.574, 0.985, 12.16], [8.548, 8.969, 6.14], [0.393, 4.509, 6.877], [10.058, 8.95, 12.219], [6.854, 7.806, 7.614], [10.115, 5.268, 9.24], [4.129, 0.917, 9.534], [4.584, 6.91, 12.517], [9.142, 8.653, 8.71], [6.147, 5.694, 6.341], [2.276, 0.732, 5.911], [8.913, 0.657, 7.677], [0.52, 3.676, 13.815], [10.33, 0.14, 5.533], [1.093, 0.488, 12.403], [8.212, 4.478, 7.584], [10.143, 0.049, 11.825], [4.796, 1.503, 5.761], [8.857, 4.358, 11.304], [2.027, 4.667, 6.83], [3.054, 6.47, 10.405], [9.143, 1.014, 12.616], [5.04, 2.155, 10.027], [0.05, 9.358, 9.131], [6.137, 3.237, 9.599], [3.507, 0.266, 13.268], [6.464, 7.903, 14.046], [2.006, 7.744, 12.375], [6.69, 4.342, 7.041], [7.545, 0.778, 5.417], [4.416, 7.71, 6.146], [2.776, 3.269, 6.421], [6.266, 9.853, 10.765], [5.593, 3.934, 8.184], [2.401, 5.958, 5.863], [9.656, 5.201, 7.692], [9.346, 6.672, 7.081], [5.707, 10.13, 15.123], [8.824, 0.057, 6.145], [1.646, 3.892, 12.647], [0.584, 7.866, 11.584], [0.887, 8.313, 10.045], [1.202, 10.078, 6.238], [2.55, 5.073, 8.319], [4.798, 6.534, 8.462], [10.411, 6.403, 11.602], [0.925, 3.994, 11.196], [6.364, 1.635, 6.174], [6.265, 4.221, 10.873], [6.475, 1.238, 7.756], [7.423, 4.522, 11.975], [3.366, 1.736, 6.528], [7.773, 1.135, 8.74], [0.888, 9.844, 7.829], [3.098, 6.583, 12.018], [8.456, 7.984, 7.406], [6.737, 3.186, 5.929], [2.61, 5.205, 12.775], [7.469, 10.478, 9.852], [1.851, 8.677, 5.645], [4.842, 3.517, 19.399], [4.531, 2.287, 23.157], [6.216, 10.124, 19.98], [7.902, 9.364, 19.16], [0.995, 9.246, 19.34], [2.78, 1.139, 23.581], [1.114, 3.883, 17.826], [1.166, 7.282, 18.938], [2.778, 10.204, 22.054], [6.283, 10.203, 22.052], [6.42, 2.378, 19.207], [4.531, 3.54, 21.576], [7.909, 4.456, 17.83], [6.283, 8.83, 23.522], [9.781, 8.829, 23.534], [8.042, 8.792, 21.571], [4.638, 9.356, 17.642], [2.779, 6.391, 23.583], [7.452, 1.776, 15.297], [4.531, 0.815, 21.766], [9.778, 4.949, 22.058], [8.03, 6.068, 21.763], [6.282, 1.138, 23.58], [2.926, 9.806, 19.763], [8.204, 3.272, 19.503], [4.53, 7.538, 23.154], [2.509, 5.774, 18.493], [1.023, 8.792, 21.571], [8.033, 3.542, 21.574], [1.332, 0.84, 18.377], [6.358, 4.917, 19.954], [9.068, 7.714, 18.532], [1.03, 0.819, 21.765], [2.777, 4.951, 22.061], [4.529, 6.065, 21.768], [1.286, 2.747, 19.435], [5.096, 2.068, 14.008], [6.282, 3.58, 23.528], [3.359, 2.084, 19.26], [8.033, 0.818, 21.762], [1.791, 6.095, 16.594], [9.29, 5.042, 19.902], [1.03, 3.54, 21.578], [2.776, 8.831, 23.522], [6.28, 6.39, 23.581], [8.033, 2.285, 23.156], [6.28, 4.952, 22.058], [7.792, 6.173, 18.942], [4.532, 8.79, 21.571], [7.123, 6.808, 16.867], [3.874, 6.932, 19.173], [5.89, 8.166, 15.956], [7.548, 3.497, 13.248], [9.732, 10.005, 19.909], [4.385, 7.028, 15.799], [8.032, 7.538, 23.154], [7.123, 6.02, 12.467], [9.776, 3.578, 23.532], [9.294, 2.114, 14.342], [3.574, 0.588, 17.899], [1.027, 7.539, 23.155], [2.654, 4.461, 19.989], [9.777, 6.386, 23.583], [9.781, 10.2, 22.056], [9.78, 1.134, 23.583], [1.028, 6.066, 21.767], [4.774, 8.583, 19.516], [2.52, 0.653, 16.151], [4.187, 4.611, 17.806], [0.722, 4.462, 15.871], [2.78, 3.58, 23.533], [1.03, 2.285, 23.16], [7.372, 10.059, 17.353], [6.431, 3.004, 14.501], [0.106, 7.32, 17.157], [9.373, 3.598, 15.719], [9.844, 6.046, 15.851], [4.243, 5.108, 15.895], [5.263, 0.333, 13.57], [7.978, 5.147, 16.004], [6.446, 0.702, 16.362], [6.462, 8.304, 11.275], [6.113, 0.188, 12.116], [6.08, 4.455, 15.356], [3.312, 1.979, 14.874], [0.615, 9.223, 17.238], [2.719, 3.775, 15.375], [10.342, 0.982, 15.468], [4.957, 1.592, 16.856], [9.863, 2.275, 19.496], [6.608, 7.729, 19.402], [0.856, 0.365, 16.694]]}, "structure_after_r2SCAN": {"cell_angstrom": [10.5, 10.5, 29.0], "elements": "O Si Si O O Si Si O O Si O O Si O O O O O Si O O O O O O O O O Si O O Si O O O Si Si O O O Si O O O Si O O Si O O Si Si Si O Si O O O O Si O O Si Si Si O Si Si O O O O Hf Hf O Hf Hf O O O Hf Hf O O O O O O O O O O Hf O O O Hf Hf Hf O O O O O O Hf O Hf O O O O O O O O O Hf Hf Hf O O O Hf O O O Hf O O Hf Hf Hf O O Hf O O Hf O O Hf O Hf O Al Sc O O Sc Al Sc Al O O O Sc O O O O O O Al", "tags": "10001011111010010011000010101010111011110000100001011100011010100010011012111211221212221212222112122111222112121122222121111112121121222211112211111111111111111111", "positions_angstrom": [[10.187, 0.121, 10.145], [2.773, 7.508, 6.298], [5.548, 6.995, 7.102], [3.584, 1.217, 8.043], [2.819, 1.024, 10.558], [3.217, 6.475, 8.808], [10.218, 5.089, 10.805], [2.487, 2.644, 12.716], [4.886, 10.106, 9.807], [6.13, 7.469, 12.543], [7.642, 2.578, 9.474], [2.497, 7.604, 7.898], [2.506, 1.082, 12.13], [8.548, 8.969, 6.14], [0.393, 4.509, 6.877], [10.008, 9.025, 12.207], [6.854, 7.806, 7.614], [10.115, 5.268, 9.24], [4.088, 1.0, 9.553], [4.565, 6.983, 12.512], [9.142, 8.653, 8.71], [6.147, 5.694, 6.341], [2.276, 0.732, 5.911], [8.913, 0.657, 7.677], [0.385, 3.928, 13.665], [10.33, 0.14, 5.533], [1.062, 0.505, 12.382], [8.212, 4.478, 7.584], [10.104, 0.131, 11.798], [4.796, 1.503, 5.761], [8.847, 4.458, 11.292], [2.027, 4.667, 6.83], [3.041, 6.531, 10.396], [9.128, 1.171, 12.523], [5.015, 2.228, 10.053], [0.05, 9.358, 9.131], [6.137, 3.269, 9.595], [3.508, 0.385, 13.162], [6.419, 8.105, 13.98], [1.987, 7.828, 12.384], [6.69, 4.342, 7.041], [7.545, 0.778, 5.417], [4.416, 7.71, 6.146], [2.776, 3.269, 6.421], [6.237, 9.938, 10.738], [5.593, 3.934, 8.184], [2.401, 5.958, 5.863], [9.656, 5.201, 7.692], [9.346, 6.672, 7.081], [5.645, 10.458, 14.971], [8.824, 0.057, 6.145], [1.609, 4.016, 12.599], [0.558, 7.945, 11.602], [0.891, 8.339, 10.057], [1.202, 10.078, 6.238], [2.55, 5.073, 8.319], [4.798, 6.534, 8.462], [10.403, 6.471, 11.614], [0.948, 4.085, 11.123], [6.364, 1.635, 6.174], [6.268, 4.378, 10.76], [6.475, 1.238, 7.756], [7.388, 4.694, 11.881], [3.366, 1.736, 6.528], [7.773, 1.135, 8.74], [0.888, 9.844, 7.829], [3.081, 6.681, 11.999], [8.456, 7.984, 7.406], [6.737, 3.186, 5.929], [2.612, 5.298, 12.745], [7.464, 10.463, 9.811], [1.851, 8.677, 5.645], [4.637, 4.048, 19.156], [4.32, 2.842, 22.907], [6.008, 10.626, 19.739], [7.73, 9.815, 19.002], [0.784, 9.698, 19.111], [2.569, 1.694, 23.331], [0.892, 4.326, 17.594], [1.0, 7.74, 18.67], [2.567, 10.76, 21.804], [6.072, 10.758, 21.802], [6.192, 2.893, 18.922], [4.319, 4.095, 21.325], [7.756, 4.915, 17.588], [6.072, 9.386, 23.272], [9.57, 9.384, 23.283], [7.83, 9.347, 21.32], [4.488, 9.827, 17.434], [2.567, 6.946, 23.332], [7.292, 2.133, 15.201], [4.32, 1.371, 21.516], [9.567, 5.505, 21.808], [7.819, 6.623, 21.512], [6.07, 1.693, 23.33], [2.732, 10.274, 19.507], [7.993, 3.767, 19.261], [4.319, 8.093, 22.904], [2.343, 6.258, 18.201], [0.811, 9.347, 21.32], [7.822, 4.097, 21.323], [1.135, 1.311, 18.197], [6.162, 5.418, 19.704], [8.905, 8.191, 18.329], [0.818, 1.374, 21.515], [2.566, 5.506, 21.81], [4.318, 6.62, 21.517], [1.078, 3.244, 19.226], [4.999, 2.367, 13.759], [6.071, 4.135, 23.278], [3.169, 2.593, 19.013], [7.821, 1.374, 21.512], [1.608, 6.5, 16.299], [9.098, 5.539, 19.667], [0.818, 4.096, 21.328], [2.565, 9.386, 23.272], [6.069, 6.945, 23.331], [7.821, 2.841, 22.906], [6.069, 5.507, 21.807], [7.609, 6.656, 18.688], [4.32, 9.345, 21.32], [6.948, 7.225, 16.706], [3.718, 7.402, 18.88], [5.703, 8.552, 15.822], [7.426, 3.656, 13.124], [9.548, 10.507, 19.682], [4.192, 7.441, 15.611], [7.821, 8.093, 22.903], [7.115, 6.175, 12.426], [9.565, 4.133, 23.282], [9.105, 2.47, 14.144], [3.365, 1.029, 17.741], [0.816, 8.094, 22.905], [2.45, 4.984, 19.731], [9.566, 6.941, 23.333], [9.57, 10.755, 21.806], [9.569, 1.69, 23.333], [0.817, 6.622, 21.517], [4.599, 9.047, 19.298], [2.342, 0.998, 15.997], [4.002, 5.07, 17.523], [0.515, 4.849, 15.661], [2.569, 4.136, 23.283], [0.818, 2.84, 22.91], [7.225, 10.488, 17.208], [6.263, 3.321, 14.384], [-0.085, 7.771, 16.909], [9.138, 4.056, 15.423], [9.642, 6.466, 15.65], [4.022, 5.513, 15.593], [5.223, 0.629, 13.416], [7.782, 5.595, 15.744], [6.273, 1.072, 16.222], [6.396, 8.391, 11.222], [6.163, 0.33, 12.05], [5.875, 4.833, 15.102], [3.293, 2.294, 14.832], [0.4, 9.68, 17.036], [2.546, 4.069, 15.212], [10.173, 1.47, 15.349], [4.726, 1.982, 16.545], [9.657, 2.777, 19.3], [6.424, 8.198, 19.216], [0.675, 0.811, 16.531]]}, "run_times": ["melt and quench of 2 cells with the learned potential PET-MAD, 64 runs (164 atoms): 2,060 to 5,225 s each on 4 vCPUs (AMD EPYC, Intel Xeon).", "r²SCAN relaxation, 128 runs (164 atoms): 98 to 963 s each on 16 vCPUs (AMD EPYC, Intel Xeon).", "HSE06 single point, 4 runs (164 atoms): 377 to 1,376 s each on 16 vCPUs (AMD EPYC, Intel Xeon)."]}